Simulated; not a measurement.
{"formula": "La2Ni3Zn", "space_group": "Fmmm", "property": "optical response and colour of a metal", "method": {"name": "r²SCAN", "program": "dft", "known_error": "In our tests on 21 metals, its reflectance near 633 nm missed the measured one by 4 percentage points in the median, but by 19 to 28 in copper, TiN and AuAl₂, and in an earlier test by 38 in VN."}, "notes": ["The spectrum is that of independent particles, without local fields or spin–orbit coupling. The free electrons' damping isn't calculated, but taken as 0.1 eV. The transitions between bands are smeared by 0.1 eV, and their lifetimes, which would smooth peaks and dips, are left out.", "A reflectance is a flat surface's at normal incidence, and the colour is that of its mirror reflection in daylight. They and ε are means over polarisations. The film is free-standing and has that mean ε, and the sunlight is AM1.5G. The sphere is far smaller than the wavelength, and a value for a range is a mean over photon energy.", "r²SCAN misplaces the f levels of La, so the transitions from or to them are unreliable.", "The lowest plasmon is taken as the first energy at which ε₁ rises through zero with an ε₂ under 2, or under 5 if that zero is sharp. The strongest peak of energy loss can lie far higher. Over 8 eV ε₁ often grazes zero, so the plasmon can be many eV wide, and another zero could have counted. Its energy hasn't been tested against measurement."], "caution": "The crystal's structure or ground state is in some doubt; see the notes after the results.", "structure": {"cell": {"a": 8.043, "b": 8.304, "c": 14.357}, "sites": [["La", "8f", 0.25, 0.25, 0.25], ["La", "8g", 0.2454, 0, 0], ["Ni", "8i", 0, 0, 0.1648], ["Ni", "16m", 0, 0.2465, 0.0821], ["Zn", "8i", 0, 0, 0.3341]], "relaxed_in": "r²SCAN", "starting_structure": "a calculated one from the Alexandria database"}, "values": {"unscreened_plasma_energy_of_free_electrons_eV": 3.3, "least_unscreened_plasma_energy_over_polarisations_eV": 3.25, "polarisation_of_plasmon_and_onset": "none, as they are those of the mean ε", "lowest_plasmon_eV": 12.01, "interband_onset_eV": null, "reflectance_percent": {"450 nm": 58, "550 nm": 60, "633 nm": 59, "650 nm": 59}, "permittivity_at_633_nm": {"ε1": -2.7, "ε2": 24}, "interband_ε2": {"0.5 eV": 57, "0.75 eV": 39, "1 eV": 32, "1.25 eV": 33, "1.5 eV": 29, "2 eV": 24, "3 eV": 14, "5 eV": 4.4}, "plasmonic_quality_−ε1/ε2_at_633_nm": 0.11, "colour_CIELAB": {"L*": 82, "a*": -1, "b*": 1, "C*": 2}, "sunlight_absorbed_by_an_opaque_piece_percent": 39, "daylight_through_a_10_nm_film_percent": 20, "width_of_hyperbolic_range_eV": 0.0, "absorption_of_a_small_sphere_in_water_um2_per_um3": {"400 to 700 nm": 14, "700 to 1350 nm": 4.7}, "mean_interband_ε2_from_800_to_2500_nm": 36}, "ground_state": {"method": "r²SCAN", "program": "dft", "energy_above_hull_meV_per_atom": 49, "magnetic_order": "none", "kind_of_order_is_decided_in_this_method": false}, "notes_on_the_results": {"notes": ["The free electrons' plasma energy is 3.30 eV (3.3 along a, 3.4 along b and 3.3 along c). The mean ε₁ first rises through zero at 0.98 eV, but with an ε₂ of 33 that is too damped to count as a plasmon. The lowest zero that is sharp, or has little loss, is the plasmon at 12.01 eV.", "The mean ε₂ of the transitions between bands is already over 1 at 0.3 eV, the lowest energy that is looked at, so no onset is given. A clear window, in which it stays under 1 just above the plasmon, is looked for only where the plasmon lies under 5 eV.", "At 633 nm, by axis, ε is 1.9 + 22i along a, −5.2 + 26i along b and −4.9 + 24i along c. Depending on the polarisation, it reflects 54% along a, 61% along b and 61% along c, a contrast of 8 points by the unrounded values.", "The absorption of a small sphere of it in water has no strong, clear peak between 0.5 and 5 eV, but rises to 133 μm² per μm³ by 5 eV. The sphere's plasmon needs ε₁ near −3.5 and a small ε₂.", "From 1.16 eV to 2.07 eV, ε₁ is negative for one polarisation and positive for another, and that is the widest of several such stretches. But to count as hyperbolic it has to be larger in size than ε₂ in both, and no such range is 0.05 eV wide. Within that stretch it comes nearest at 1.68 eV, where ε is 4.0 + 22i along a, −4.5 + 30i along b and −6.1 + 29i along c.", "The remaining notes are on the crystal's structure and ground state.", "The magnetic order is undecided, since the lowest states are too close to rank with confidence."]}, "run_times": {"this_property": ["r²SCAN single point with independent-particle optics (12 atoms, 243 k-points, 238 bands, k·p interpolation between the k-points): 5.4 min on 4 vCPUs (AMD EPYC)."]}}